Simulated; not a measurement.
{"formula": "C9H11AlO2S", "space_group": "P-1", "property": "electric field gradients and quadrupole couplings", "method": {"name": "r²SCAN+rVV10", "program": "dft", "known_error": "In our tests on 74 crystals, 83 quadrupole couplings of various elements lay typically 10% from the measured ones, and within 25% four times in five, though small ones can be far off."}, "notes": ["The gradients are for atoms at rest. Vzz is the tensor's principal value of largest size. A coupling is the size of eQVzz/h, for the isotope's tabulated quadrupole moment Q (Stone, IAEA, INDC(NDS)-0833, 2021). A site's number counts its element's sites in the structure's order.", "Our tests had no ²H. Where water or a CH₃, NH₃ or NH₄ group turns, a measured coupling is an average, and can be far smaller.", "The remaining notes are on the crystal's structure and ground state.", "In a crystal of molecules, the gap in r²SCAN+rVV10 was typically 35 to 45% narrower than by G₀W₀ in our tests."], "caution": "Some of these results are doubtful; see the notes after them.", "values": {"sites": {"Al": {"Vzz_1e21_V_per_m2": -7.37, "asymmetry": 0.51, "Vzz_axis": "at 88° to its shortest bond (to O)", "isotope": "27Al", "quadrupole_coupling_size_MHz": 26.1, "highest_NQR_line_MHz": 7.5}, "H1": {"Vzz_1e21_V_per_m2": 2.92, "asymmetry": 0.06, "isotope": "2H", "quadrupole_coupling_size_MHz": 0.202, "highest_NQR_line_MHz": 0.154}, "H2": {"Vzz_1e21_V_per_m2": 2.88, "asymmetry": 0.06, "isotope": "2H", "quadrupole_coupling_size_MHz": 0.199, "highest_NQR_line_MHz": 0.152}, "H3": {"Vzz_1e21_V_per_m2": 2.9, "asymmetry": 0.06, "isotope": "2H", "quadrupole_coupling_size_MHz": 0.2, "highest_NQR_line_MHz": 0.153}, "H4": {"Vzz_1e21_V_per_m2": 2.84, "asymmetry": 0.05, "isotope": "2H", "quadrupole_coupling_size_MHz": 0.197, "highest_NQR_line_MHz": 0.15}, "H5": {"Vzz_1e21_V_per_m2": 2.86, "asymmetry": 0.06, "isotope": "2H", "quadrupole_coupling_size_MHz": 0.198, "highest_NQR_line_MHz": 0.151}, "H6": {"Vzz_1e21_V_per_m2": 2.84, "asymmetry": 0.06, "isotope": "2H", "quadrupole_coupling_size_MHz": 0.197, "highest_NQR_line_MHz": 0.15}, "H7": {"Vzz_1e21_V_per_m2": 2.89, "asymmetry": 0.06, "isotope": "2H", "quadrupole_coupling_size_MHz": 0.2, "highest_NQR_line_MHz": 0.153}, "H8": {"Vzz_1e21_V_per_m2": 2.86, "asymmetry": 0.06, "isotope": "2H", "quadrupole_coupling_size_MHz": 0.198, "highest_NQR_line_MHz": 0.151}, "H9": {"Vzz_1e21_V_per_m2": 2.88, "asymmetry": 0.06, "isotope": "2H", "quadrupole_coupling_size_MHz": 0.199, "highest_NQR_line_MHz": 0.152}, "H10": {"Vzz_1e21_V_per_m2": 2.9, "asymmetry": 0.05, "isotope": "2H", "quadrupole_coupling_size_MHz": 0.201, "highest_NQR_line_MHz": 0.153}, "H11": {"Vzz_1e21_V_per_m2": 2.87, "asymmetry": 0.06, "isotope": "2H", "quadrupole_coupling_size_MHz": 0.198, "highest_NQR_line_MHz": 0.151}, "C1": {"Vzz_1e21_V_per_m2": 3.05, "asymmetry": 0.26}, "C2": {"Vzz_1e21_V_per_m2": -1.99, "asymmetry": 0.12}, "C3": {"Vzz_1e21_V_per_m2": 2.97, "asymmetry": 0.21}, "C4": {"Vzz_1e21_V_per_m2": -2.6, "asymmetry": 0.3}, "C5": {"Vzz_1e21_V_per_m2": 3.19, "asymmetry": 0.05}, "C6": {"Vzz_1e21_V_per_m2": 3.03, "asymmetry": 0.18}, "C7": {"Vzz_1e21_V_per_m2": -1.99, "asymmetry": 0.07}, "C8": {"Vzz_1e21_V_per_m2": 3.05, "asymmetry": 0.08}, "C9": {"Vzz_1e21_V_per_m2": 3.28, "asymmetry": 0.1}, "O1": {"Vzz_1e21_V_per_m2": -12.9, "asymmetry": 0.98, "isotope": "17O", "quadrupole_coupling_size_MHz": 7.98, "highest_NQR_line_MHz": 2.12}, "O2": {"Vzz_1e21_V_per_m2": 11.8, "asymmetry": 0.81, "isotope": "17O", "quadrupole_coupling_size_MHz": 7.32, "highest_NQR_line_MHz": 2.0}, "S": {"Vzz_1e21_V_per_m2": -20.6, "asymmetry": 0.93, "isotope": "33S", "quadrupole_coupling_size_MHz": 34.6, "highest_NQR_line_MHz": 19.6}}}, "structure": {"cell": {"a": 7.187, "b": 7.716, "c": 9.562, "alpha": 98.09, "beta": 90.55, "gamma": 109.2}, "sites": [["Al", "2i", 0.211, 0.1127, 0.3603], ["H", "2i", 0.005, -0.0153, 0.1212], ["H", "2i", 0.0307, 0.6956, 0.0561], ["H", "2i", 0.0725, 0.2273, 0.1567], ["H", "2i", 0.1222, 0.9113, 0.7551], ["H", "2i", 0.319, 0.8094, 0.9136], ["H", "2i", 0.3937, 0.5679, 0.3574], ["H", "2i", 0.3196, 0.3255, 0.7884], ["H", "2i", 0.3554, 0.2016, 1.009], ["H", "2i", 0.4334, 0.8289, 0.5509], ["H", "2i", 0.4326, 0.6926, 0.6844], ["H", "2i", 0.4743, 0.9326, 0.7288], ["C", "2i", 0.0202, 0.257, 0.5782], ["C", "2i", 0.0239, 0.1012, 0.2059], ["C", "2i", 0.1742, 0.6943, 0.0906], ["C", "2i", 0.1958, 0.6279, 0.2159], ["C", "2i", 0.3362, 0.757, 0.0105], ["C", "2i", 0.3781, 0.6204, 0.2602], ["C", "2i", 0.4943, 0.1721, 0.3481], ["C", "2i", 0.461, 0.3182, 0.8216], ["C", "2i", 0.5185, 0.7504, 0.0542], ["O", "2i", 0.1214, 0.8931, 0.4297], ["O", "2i", 0.1733, 0.2787, 0.5087], ["S", "2i", 0.0159, 0.4586, 0.6874]], "relaxed_in": "r²SCAN+rVV10", "starting_structure": "a measured one from the Crystallography Open Database"}, "ground_state": {"method": "r²SCAN+rVV10", "program": "dft", "energy_above_hull_meV_per_atom": 262, "magnetic_order": "none"}, "notes_on_the_results": {"notes": ["By Löwdin's projections, Al's p orbital along the axis of Vzz holds 0.52 electrons, and the two across it 0.32 each on average. These counts move charge from anions to cations, so they compare only between sites with like neighbours, and to about 0.03 electron. In our tests an imbalance of under 0.2 electron followed the gradient poorly.", "Where the asymmetry is near 1, Vzz's sign and axis say little.", "The remaining notes are on the crystal's structure and ground state.", "Its volume ends 7% smaller than in the measured structure from which it began. The calculation leaves out thermal and zero-point expansion."]}, "run_times": {"this_property": ["r²SCAN+rVV10 single point with electric field gradients (48 atoms, 80 k-points): 19 s on 16 vCPUs (Intel Xeon).", "r²SCAN+rVV10 single point (48 atoms, 80 k-points): 20 s on 16 vCPUs (AMD EPYC).", "Together these used 10 vCPU-minutes."]}}